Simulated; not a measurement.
{"formula": "Ca2YMg9", "space_group": "R-3m", "property": "plasma frequency and Fermi velocity", "method": {"name": "r²SCAN", "program": "The DFT code and BoltzTraP2 26.3.1", "known_error": "In our tests on 28 metals, its plasma frequencies missed the measured ones by 13% in the median and were mostly too high, most of all in the magnets Fe and FeSn, at 1.7 and 2.6 times the measured."}, "notes": ["BoltzTraP2 interpolated the bands from 3818 irreducible k-points. The sums over the Fermi surface are at 300 K, without spin–orbit coupling. The plasma frequency is Drude's, unscreened. All electrons are taken to have one mean free path λ, which isn't calculated. Correlations that make electrons heavier are left out."], "structure": {"cell": {"a": 6.109, "c": 29.507}, "sites": [["Ca", "6c", 0, 0, 0.1415], ["Y", "3a", 0, 0, 0], ["Mg", "3b", 0, 0, 0.5], ["Mg", "6c", 0, 0, 0.3336], ["Mg", "18h", 0.1654, 0.8346, 0.2511]], "relaxed_in": "r²SCAN", "starting_structure": "a calculated one from the Alexandria database"}, "values": {"plasma_frequency_eV": 4.16, "rms_fermi_velocity_1e5_m_per_s": 5.64, "resistivity_times_mean_free_path_1e-16_ohm_m2": 17.0, "lowest_plasma_frequency_eV": 4.1, "highest_plasma_frequency_eV": 4.28, "resistivity_times_mean_free_path_along_best_axis_1e-16_ohm_m2": 16.0, "resistivity_times_mean_free_path_along_worst_axis_1e-16_ohm_m2": 17.5}, "ground_state": {"method": "r²SCAN", "program": "dft", "energy_above_hull_meV_per_atom": 35, "magnetic_order": "none"}, "notes_on_the_results": {"notes": ["The plasma frequency is 4.10 eV in the ab plane and 4.28 along c, with a root mean square of 4.16. On their own k-mesh, these sums have 0.55 states per eV and atom at the Fermi level.", "The resistivity times λ is 17.5 × 10⁻¹⁶ Ω m² in the ab plane and 16.0 along c, with a harmonic mean of 17.0."]}, "run_times": {"this_property": ["r²SCAN single point with band energies, 12 runs (12 atoms, 196 k-points): from 9 s (bands at 35 k-points) to 58 s (bands at 1,909 k-points) on 16 vCPUs (AMD EPYC), summing to 5.0 min.", "BoltzTraP2, band interpolation and Boltzmann transport, 5 runs (12 atoms, 8 bands): from 4 s (35 irreducible k-points) to 11 s (1,248 irreducible k-points) on 4 vCPUs (Intel Xeon), summing to 33 s.", "BoltzTraP2, band interpolation and Boltzmann transport (12 atoms, 8 bands, 3,818 irreducible k-points): 58 s on 32 vCPUs (AMD EPYC).", "Together these used 1.9 vCPU-hours."]}}